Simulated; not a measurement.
{"formula": "CsAu", "space_group": "Pm-3m", "property": "relaxed structure and ground state", "method": {"name": "MS2", "program": "VASP 6.6.1", "in_general": "The crystal is relaxed with density functional theory in VASP, a plane-wave PAW code, using MS2, a meta-GGA functional, with spin. DFT starts from a learned potential's guess (PET-MAD or PET-OMat) where that lies near the starting structure, and from the starting structure too where the guess goes far. A few collinear magnetic orders are tried wherever a moment survives, and the relaxation keeps the starting symmetry unless such an order lowers it. All this is at 0 K, for perfectly ordered crystals, without zero-point energy, spin–orbit coupling, a Hubbard U or long-range dispersion forces. VASP gives the energies, forces and stresses, and our own optimiser moves the atoms and the cell, with the stress corrected for the finite cutoff. In our tests, runs on one structure settled in states up to 0.17 eV per atom apart, and volumes were up to 8% too small."}, "structure": {"cell": {"a": 4.254}, "sites": [["Cs", "1a", 0, 0, 0], ["Au", "1b", 0.5, 0.5, 0.5]], "relaxed_in": "MS2", "starting_structure": "a measured one from the Crystallography Open Database", "before_relaxation": {"space_group": "Pm-3m", "cell": {"a": 4.258}, "sites": [["Cs", "1a", 0, 0, 0], ["Au", "1b", 0.5, 0.5, 0.5]]}}, "values": {"volume_Å3_per_atom": 38.49, "density_g_per_cm3": 7.12, "formation_energy_eV_per_atom": -0.101, "band_gap_eV": 0.97, "least_direct_gap_eV": 1.51, "magnetic_order": "none"}, "measured": ["Measured at 293 K: a = 4.258 Å (Zachwieja, Zeitschrift für anorganische und allgemeine Chemie 619, 1095, 1993; COD 1517937). The relaxed volume is 0.3% smaller."], "notes_on_the_results": {"notes": ["Relaxed CsAu: space group Pm-3m, 2 atoms in the primitive cell, 38.49 Å³ per atom, 7.12 g/cm³", "Neighbours: Cs has 8 Au at 3.68 Å and 6 Cs at 4.25 Å. Au has 8 Cs at 3.68 Å [cube].", "Formation energy: −0.101 eV per atom, from bcc Cs (space group Im-3m) and fcc Au (space group Fm-3m).", "Magnetism: no moments survive from a start with parallel spins.", "Band gap (MS2): 0.97 eV, indirect, from R to X. The least direct gap is 1.51 eV, at R."]}, "run_times": {"this_calculation": ["VASP, MS2 single point (2 atoms, 54 k-points, spin-polarised, light settings): 27 s on 4 vCPUs (AMD EPYC).", "The learned potential PET-OMat, finite-difference Hessian to precondition DFT's relaxation, 2 runs (2 atoms): 7 to 12 s each on 4 vCPUs.", "VASP, MS2 relaxation, 2 runs (2 atoms, 3 steps): 35 s (54 k-points) and 50 s (256 k-points) on 4 vCPUs (Intel Xeon).", "VASP, MS2 single point with band energies (2 atoms, 250 k-points, bands at 97 k-points): 1.7 min on 4 vCPUs (AMD EPYC).", "Together these used 15 vCPU-minutes."]}}